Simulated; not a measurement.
{"reaction": "[TiO(H₂O)₅]²⁺ + e⁻ ⇌ [Ti(OH)₂(H₂O)₄]⁺", "what": "Reduction of Ti(IV) with only water's ligands, at a net charge of +2, to Ti(III), with no proton", "about": "An equilibrium in water at 25 °C and infinite dilution, of the sort that decides what wet etches, cleans and polishes dissolve and keep in solution. A complex here has one central atom, and is given in its lowest form found, with whatever number of bound waters that has. Ions and ligands are crossed to fill series, so many of these species would really precipitate, polymerise or react further, or form too slowly to be seen, and none of that is considered.", "series": ["Reduction of M(IV) with only water's ligands, at a net charge of +2, to M(III), with no proton", "Reduction of Ti(IV) with only water's ligands, at a net charge of q, to Ti(III), with no proton"], "method": {"solvent": "There are two models of the water, both inside a continuum. The fuller one gives each solute 12 explicit outer waters, beyond any that are bound to its centre. The other has no outer waters. The continuum has no hydrogen bonds, and hydrates small or highly charged ions too weakly, so without outer waters a reaction that neutralises charge is often too favourable by many powers of ten.", "structures": "The learned potential OrbMol-v2, with a cheap continuum and corrections from DFT, searched the number of bound waters, the donors, the protons' places, the shape and the conformation. The lowest forms were then relaxed in B3LYP-D4 by PySCF, in C-PCM water with SMD's radii, with def2-SVP on H to F, def2-TZVP on heavier atoms (less the main groups' f functions), and diffuse functions on N, chalcogens and halogens. They were ranked by their free energy in ωB97M-V, the main method, less 8 kJ/mol for each bound water, which is our estimate of its gain from outer waters. The lowest was given outer waters, as were any close second and any likely form with one or two more bound waters, which may last only among outer ones. The lowest of those was then taken, by that method and the potential's vibrations, or by DFT's own where those were in doubt. It's used in every method. The model with no outer waters uses the form from which that cluster was begun, which needn't be its own lowest. Except under its clusters, a species is described below as it is with no outer waters.", "outer_waters": "The learned potential searched about 250 arrangements of the outer waters on that form, and B3LYP-D4 relaxed the whole of the likeliest cluster in which the solute keeps its protons and ligands. Its vibrations are from one-sided differences of DFT's forces, less the potential's estimate of their anharmonic error. A solute X has the chemical potential of X(H₂O)₁₂, less that of (H₂O)₁₂ at a twelfth of the liquid's concentration. One minimum so stands for the liquid's many arrangements. Bound waters may come off as it relaxes, which leaves more than 12 outer ones, and those further ones are subtracted at water's own chemical potential. The solute's conformation isn't searched again among the waters, so it may keep an inner hydrogen bond that they would really open. A free ligand, or an ion with only water's ligands, usually has the mean of two or three independent searches. Any CCSD(T) value with outer waters is ωB97M-V's, plus what CCSD(T) changes in the reaction without them, in which each proton is for this counted as H₃O⁺ less H₂O. There is none if a species has another form among the waters.", "free_energies": "All methods share the terms for nuclear motion: a rigid rotor with B3LYP-D4's unscaled harmonic vibrations, from differences of its forces, with Grimme's free-rotor entropy for modes under about 100 cm⁻¹. Small imaginary wavenumbers, which waters' nearly free turns often give, count as real. The terms include the spin's multiplicity and the symmetry number, which for a complex and its clusters is that of its donors on the nearest ideal polyhedron, halved if it's chiral and its ligand isn't. A linear complex has the whole molecule's, if that is larger. Other forms, conformers and orbital degeneracy aren't counted. Solutes are at 1 mol/L, and water is the pure liquid.", "stand_ins": "So it searched again, with a closed-shell element standing in for the centre, for the outer waters of [TiO(H₂O)₅]²⁺, and for the outer waters of [Ti(OH)₂(H₂O)₄]⁺. DFT relaxed both results with the real element, and the second was taken if it was clearly lower or a new form.", "energies": "Final energies are single points by PySCF, in the def2-TZVPD basis with density fitting, in SMD's continuum of water at 25 °C, with SMD18's radii for Br and I and at least 2 Å for each metal. Elements past Kr have def2's scalar-relativistic core potentials, and there is no other relativity, no spin–orbit coupling and no counterpoise correction. The second continuum is C-PCM, with 1.2 times the van der Waals radii (1.32 Å for H, and at least 2.4 Å for metals) and no surface tensions. The values in a vacuum are on the same structures. There most ions with two or more negative charges don't bind their last electrons, which only the basis holds in. Open shells are unrestricted. Several fillings of the centre's open shell were tried where its levels lie close.", "water": "With outer waters, a water molecule's chemical potential is the step from (H₂O)₁₂ to (H₂O)₁₃, by the means of about 16 searches of each. Without them, it's that of one molecule in the continuum, at 55.34 mol/L.", "protons": "With outer waters, the proton's chemical potential is calculated, as the step from (H₂O)₁₂ to H⁺(H₂O)₁₂. Without them it isn't calculated: its hydration free energy is −1112.5 kJ/mol, which Tissandier and colleagues derived from measurements (as given by Kelly, Cramer and Truhlar, J. Phys. Chem. B 111, 408).", "electrons": "The electron is at the standard hydrogen electrode, with H₂ gas at 1 bar calculated in the same method.", "properties": "Charges, spins and Wiberg's bond orders are of ωB97M-V's orbitals in SMD, in intrinsic atomic orbitals that are built on the free atoms' Hartree–Fock orbitals. The frontier levels are that calculation's too, where the lowest empty one is often a diffuse state, and the dipole is about the centre of mass.", "tests": "Of 464 species that were searched again with twice the starts, 13 came out over 14 kJ/mol lower with outer waters, which is 2.5 powers of ten in a constant, and 13 as much higher. The largest fall was 25 kJ/mol. Of 925 searches of outer waters on ions that had several, 1 ended over 25 kJ/mol above their middle one, or the lower of two. Such a stray is left out, but wouldn't be noticed in a complex with a ligand, which nearly always has only one. In 189 reactions with no outer waters, ωB97M-V/def2-QZVPPD was 2.9 kJ/mol from the main method on average (4.2% of their free energies' mean size). In 189 reactions with no outer waters, ωB97M-V by Psi4 was 0.9 kJ/mol from the main method on average (1.3% of their free energies' mean size).", "runs": "The runs below include those on rival forms, whose warnings needn't apply to the forms that are used."}, "results": [{"model": "with 12 outer waters", "equation": "[TiO(H₂O)₅]²⁺ + e⁻ ⇌ [Ti(OH)₂(H₂O)₄]⁺", "known_error": "Against 76 potentials that were measured, or follow from measured constants, ωB97M-V's values with 12 outer waters were 0.20 V off on average (34% of their mean size), with a mean error of +0.12. The other methods' average misses were: PBE0-D3(BJ) 0.19, r²SCAN-D4 0.31, CCSD(T) 0.08 (on 12). Between like-charged cases that differ only in the ion or the ligand, the 104 changes were off by 35% of their measured mean size, and 96% of the 83 of 0.2 V or more had the right sign. Within one oxidation state, the 46 changes were off by 14% of their measured mean size, and 100% of the 35 of 0.2 V or more had the right sign. The check of ωB97M-V, whose marks were 0.3 V, 50% and 85%, was passed. For the 13 with this case's charges, the mean error was +0.08, with a standard deviation of 0.17. For the 47 with only water's ligands, the mean error was +0.14, with a standard deviation of 0.27. Too few have this ion to give an error for those.", "scatter": "Independent searches of one solute's outer waters scatter by about 6 kJ/mol, which here is a standard deviation of about 0.05 in the value.", "standard potential against the hydrogen electrode, in V": {"ωB97M-V": 0.09, "PBE0-D3(BJ)": -0.02, "r²SCAN-D4": -0.42}, "agreement": "The 3 methods differ in sign, and span 0.51. They share the structures and the model of the water, whose errors aren't in that spread."}, {"model": "with no outer waters", "equation": "[TiO(H₂O)₅]²⁺ + e⁻ ⇌ [Ti(OH)₂(H₂O)₄]⁺", "known_error": "Against 76 potentials that were measured, or follow from measured constants, ωB97M-V's values with no outer waters were 0.47 V off on average (83% of their mean size), with a mean error of +0.43. The other methods' average misses were: PBE0-D3(BJ) 0.36, r²SCAN-D4 0.27, LC-ωPBE-D3(BJ) 0.44, CCSD(T) 0.29 (on 12). Between like-charged cases that differ only in the ion or the ligand, the 104 changes were off by 29% of their measured mean size, and 99% of the 83 of 0.2 V or more had the right sign. Within one oxidation state, the 46 changes were off by 18% of their measured mean size, and 100% of the 35 of 0.2 V or more had the right sign. The check of ωB97M-V, whose marks were 0.3 V, 50% and 85%, was missed. For the 13 with this case's charges, the mean error was +0.54, with a standard deviation of 0.17. For the 47 with only water's ligands, the mean error was +0.43, with a standard deviation of 0.37. Too few have this ion to give an error for those.", "standard potential against the hydrogen electrode, in V": {"ωB97M-V": 0.24, "PBE0-D3(BJ)": 0.0, "r²SCAN-D4": -0.34, "LC-ωPBE-D3(BJ)": 0.1}, "agreement": "The 4 methods differ in sign, and span 0.58, or 242% of ωB97M-V's value. They share the structures and the model of the water, whose errors aren't in that spread.", "in_another_continuum": {"ωB97M-V in C-PCM": 0.57}}], "free_energy's_parts_kJ_per_mol, with H₂ as the reductant": {"ωB97M-V energy in a vacuum": 496.9, "ωB97M-V SMD solvation": 626.8, "the protons' cited hydration": -1112.5, "B3LYP-D4 nuclear motion, with spin and symmetry": -34.6, "total with no outer waters": -23.5, "ωB97M-V change to the model with outer waters": 14.5, "total with 12 outer waters": -9.0}, "species": [{"species": "[TiO(H₂O)₅]²⁺", "spin": "singlet", "coordination_number": 6, "shape": "octahedral", "opposite_each_other": ["H₂O and H₂O", "H₂O and H₂O", "H₂O and O"], "bonds_to_the_centre": [{"donor": "O", "B3LYP-D4_lengths_Å": [1.616], "ωB97M-V_bond_orders": [2.12]}, {"donor": "H₂O", "B3LYP-D4_lengths_Å": [2.069, 2.074, 2.078, 2.078, 2.309], "ωB97M-V_bond_orders": [0.4, 0.4, 0.39, 0.39, 0.18]}], "ωB97M-V_charges_e": {"Ti": 1.46, "H₂O, on average": 0.22, "O": -0.54}, "most_positive_proton": {"on": "O", "ωB97M-V_charge_e": 0.457, "B3LYP-D4_bond_length_Å": 0.972}, "ωB97M-V_levels_eV": {"highest filled": -12.238, "lowest empty": -0.121}, "ωB97M-V_dipole_D": 10.23, "ωB97M-V_SMD_solvation_energy_kJ_per_mol": -983.9, "B3LYP-D4_zero_point_energy_kJ_per_mol": 331.2, "symmetry_number": 4, "searched": {"relaxations by the learned potential": 264, "constitutions ranked by DFT": 16, "forms that DFT began to relax": 6}, "other_forms": [{"form": "[Ti(OH)₂(H₂O)₄]²⁺", "spin": "singlet", "shape": "octahedral", "donors": {"H₂O": 4, "OH": 2}, "free_energy_above_it_with_no_outer_waters_kJ_per_mol": {"ωB97M-V": 10.5, "PBE0-D3(BJ)": 5.5, "r²SCAN-D4": -2.2, "LC-ωPBE-D3(BJ)": 15.5}}, {"form": "[TiO(H₂O)₆]²⁺", "spin": "singlet", "shape": "pentagonal bipyramidal", "donors": {"O": 1, "H₂O": 6}, "free_energy_above_it_with_no_outer_waters_kJ_per_mol": {"ωB97M-V": 32.3, "PBE0-D3(BJ)": 35.7, "r²SCAN-D4": 27.1, "LC-ωPBE-D3(BJ)": 39.4}}], "B3LYP-D4_harmonic_wavenumbers_cm⁻¹": "55 99 108 129 161 168 170 177 182 184 199 209 213 227 238 252 270 298 305 320 383 409 436 440 502 623 631 653 685 1026 1572 1575 1576 1584 1589 3725 3727 3728 3732 3755 3803 3806 3806 3808 3833", "B3LYP-D4_atoms_Å": "Ti 0.000 0.000 0.000; O 1.283 -0.983 1.299; O -0.091 -2.097 -0.963; O -1.333 0.487 -1.518; O 0.102 1.467 0.670; O -1.617 -0.693 1.105; O 1.559 0.192 -1.347; H 1.451 -0.641 2.194; H 1.330 -1.954 1.341; H -0.534 -2.825 -0.497; H -0.333 -2.195 -1.898; H -1.899 1.273 -1.430; H -1.861 -0.204 -1.955; H -1.796 -0.348 1.997; H -1.875 -1.631 1.096; H 1.702 -0.440 -2.073; H 1.873 1.063 -1.644", "forms_compared_with_outer_waters": {"about": "Each is from its own search, and as DFT left it. Their free energies are by ωB97M-V and the learned potential's vibrations, and are unsure by about 10 kJ/mol. ", "forms": [{"form": "[TiO(H₂O)₅]²⁺", "spin": "singlet", "shape": "octahedral", "donors": {"H₂O": 5, "O": 1}, "free_energy_kJ_per_mol": 0}, {"form": "[Ti(OH)₂(H₂O)₄]²⁺", "spin": "singlet", "shape": "octahedral", "donors": {"H₂O": 4, "OH": 2}, "free_energy_kJ_per_mol": 2}, {"form": "[TiO(H₂O)₆]²⁺", "spin": "singlet", "shape": "pentagonal bipyramidal", "donors": {"H₂O": 6, "O": 1}, "free_energy_kJ_per_mol": 41}]}, "its_clusters_with_outer_waters": [{"hydrogen_bonds_given_to_the_outer_waters": 9, "hydrogen_bonds_taken_from_them": 2, "ωB97M-V_charge_on_them_e": 0.73, "B3LYP-D4_bonds_to_the_centre_Å": {"O": [1.625], "H₂O": [2.032, 2.038, 2.077, 2.08, 2.508]}, "ωB97M-V_chemical_potential_less_that_with_no_outer_waters_kJ_per_mol": -43.9}, {"hydrogen_bonds_given_to_the_outer_waters": 10, "hydrogen_bonds_taken_from_them": 2, "ωB97M-V_charge_on_them_e": 0.79, "B3LYP-D4_bonds_to_the_centre_Å": {"O": [1.629], "H₂O": [2.034, 2.04, 2.065, 2.065, 2.54]}, "ωB97M-V_chemical_potential_less_that_with_no_outer_waters_kJ_per_mol": -38.7}], "the_first_cluster's_B3LYP-D4_atoms_Å": "Ti 0.000 0.000 0.000; O 1.403 -0.739 1.342; O 0.173 -2.264 -1.065; O -1.297 0.248 -1.551; O -0.112 1.507 0.598; O -1.450 -0.924 1.083; O 1.606 0.394 -1.261; H 2.191 -0.147 1.412; H 1.745 -1.681 1.354; H 0.144 -3.079 -0.512; H -0.577 -2.337 -1.706; H -1.271 1.101 -2.085; H -1.602 -0.523 -2.108; H -1.922 -0.456 1.789; H -1.785 -1.899 1.044; H 1.987 -0.326 -1.831; H 1.627 1.274 -1.741; O 4.194 -3.027 -0.583; H 3.645 -2.651 -1.313; H 4.513 -3.879 -0.915; O 0.194 -4.478 0.584; H 1.038 -4.153 0.984; H 0.397 -5.330 0.169; O -2.279 -3.326 1.018; H -2.828 -3.437 0.209; H -1.464 -3.858 0.875; O 2.414 -3.184 1.422; H 2.867 -3.367 2.259; H 3.118 -3.191 0.715; O 3.352 1.112 0.867; H 4.300 0.919 0.926; H 3.083 0.849 -0.037; O 1.603 2.849 -2.212; H 2.215 3.083 -2.927; H 1.959 3.281 -1.388; O 2.533 3.733 0.172; H 2.908 2.896 0.527; H 3.276 4.354 0.147; O -1.951 -2.580 -5.393; H -1.800 -1.790 -5.937; H -1.242 -3.191 -5.651; O -1.085 2.562 -2.758; H -0.129 2.763 -2.621; H -1.214 2.564 -3.719; O -1.957 -2.030 -2.709; H -2.710 -2.516 -2.303; H -1.956 -2.232 -3.676; O 2.463 -1.864 -2.373; H 2.448 -2.064 -3.321; H 1.601 -2.191 -2.000; O -3.866 -3.427 -1.278; H -4.088 -4.312 -1.613; H -4.723 -2.992 -1.138"}, {"species": "[Ti(OH)₂(H₂O)₄]⁺", "spin": "doublet", "spins_tried": ["doublet"], "ωB97M-V_⟨S²⟩": 0.752, "coordination_number": 6, "shape": "octahedral", "opposite_each_other": ["H₂O and H₂O", "H₂O and H₂O", "OH and OH"], "bonds_to_the_centre": [{"donor": "OH", "B3LYP-D4_lengths_Å": [1.894, 1.895], "ωB97M-V_bond_orders": [0.8, 0.8]}, {"donor": "H₂O", "B3LYP-D4_lengths_Å": [2.151, 2.161, 2.251, 2.254], "ωB97M-V_bond_orders": [0.32, 0.31, 0.26, 0.26]}], "ωB97M-V_charges_e": {"Ti": 1.36, "OH, on average": -0.5, "H₂O, on average": 0.16}, "ωB97M-V_spin_on_the_centre": 1.01, "most_positive_proton": {"on": "O", "ωB97M-V_charge_e": 0.44, "B3LYP-D4_bond_length_Å": 0.971}, "ωB97M-V_levels_eV": {"highest filled": -8.258, "lowest empty": 0.453}, "ωB97M-V_dipole_D": 3.32, "ωB97M-V_SMD_solvation_energy_kJ_per_mol": -357.1, "B3LYP-D4_zero_point_energy_kJ_per_mol": 317.5, "symmetry_number": 8, "searched": {"relaxations by the learned potential": 396, "constitutions ranked by DFT": 19, "forms that DFT began to relax": 12}, "B3LYP-D4_harmonic_wavenumbers_cm⁻¹": "69 74 86 92 108 112 123 129 148 159 180 184 194 216 226 227 253 281 295 349 359 365 367 395 436 524 545 548 562 596 598 1567 1571 1578 1580 3746 3747 3755 3755 3821 3822 3832 3833 3838 3841", "B3LYP-D4_atoms_Å": "Ti 0.000 0.000 0.000; O 0.446 -1.836 0.131; O -0.747 0.190 2.008; O 2.084 0.377 0.770; O 0.629 -0.206 -2.152; O -0.038 1.860 -0.361; O -2.046 -0.359 -0.595; H 0.579 2.419 -0.851; H 1.258 -0.923 -2.337; H 2.501 1.195 0.454; H 1.193 -2.337 -0.224; H -2.764 0.021 -0.062; H -0.132 0.116 2.756; H 2.727 -0.329 0.596; H -2.295 -0.220 -1.523; H -1.555 -0.282 2.271; H 1.015 0.591 -2.550", "its_clusters_with_outer_waters": [{"hydrogen_bonds_given_to_the_outer_waters": 10, "hydrogen_bonds_taken_from_them": 5, "ωB97M-V_charge_on_them_e": 0.31, "B3LYP-D4_bonds_to_the_centre_Å": {"OH": [1.92, 1.953], "H₂O": [2.071, 2.156, 2.277, 2.333]}, "ωB97M-V_chemical_potential_less_that_with_no_outer_waters_kJ_per_mol": -28.3}, {"hydrogen_bonds_given_to_the_outer_waters": 9, "hydrogen_bonds_taken_from_them": 4, "ωB97M-V_charge_on_them_e": 0.31, "B3LYP-D4_bonds_to_the_centre_Å": {"OH": [1.963, 1.984], "H₂O": [2.093, 2.123, 2.146, 2.159]}, "ωB97M-V_chemical_potential_less_that_with_no_outer_waters_kJ_per_mol": -41.8}, {"hydrogen_bonds_given_to_the_outer_waters": 9, "hydrogen_bonds_taken_from_them": 4, "ωB97M-V_charge_on_them_e": 0.36, "B3LYP-D4_bonds_to_the_centre_Å": {"OH": [1.938, 1.949], "H₂O": [2.13, 2.142, 2.219, 2.269]}, "ωB97M-V_chemical_potential_less_that_with_no_outer_waters_kJ_per_mol": -31.5}], "the_first_cluster's_B3LYP-D4_atoms_Å": "Ti 0.000 0.000 0.000; O 0.325 -1.846 -0.416; O -0.734 -0.334 1.907; O 2.112 0.105 0.846; O 0.920 0.401 -2.105; O -0.060 1.949 0.109; O -1.998 -0.125 -0.800; H 0.445 2.485 -0.527; H 1.595 -0.296 -2.315; H 2.590 0.959 0.712; H 0.790 -2.140 -1.213; H -2.725 0.405 -0.383; H -0.131 -0.144 2.666; H 2.727 -0.614 0.541; H -2.008 0.071 -1.770; H -1.688 -0.291 2.208; H 1.396 1.268 -2.100; O -3.291 -0.246 2.594; H -3.640 0.361 1.896; H -3.458 0.206 3.435; O 3.240 2.603 0.687; H 4.130 2.790 1.020; H 2.604 2.904 1.386; O 1.990 2.867 -1.726; H 2.593 2.885 -0.946; H 2.333 3.513 -2.361; O -2.207 3.426 0.702; H -2.083 3.743 1.609; H -1.389 2.888 0.499; O 1.656 -3.408 1.326; H 1.546 -3.056 2.222; H 1.077 -2.834 0.752; O 1.357 0.338 3.470; H 1.780 -0.184 4.168; H 1.842 0.136 2.634; O 3.636 -1.963 0.054; H 4.571 -2.037 0.360; H 3.106 -2.625 0.558; O 1.114 2.992 2.362; H 0.608 2.615 1.597; H 1.217 2.229 2.963; O -3.871 1.352 0.479; H -4.728 1.576 0.086; H -3.365 2.206 0.583; O -1.488 0.319 -3.428; H -1.723 1.192 -3.777; H -0.556 0.407 -3.117; O 2.603 -1.677 -2.456; H 3.103 -1.811 -1.614; H 3.255 -1.732 -3.170; O 6.271 -2.045 0.843; H 6.723 -2.879 0.639; H 6.390 -1.932 1.799"}], "run_times": ["a search by a learned potential (OrbMol-v2, with a cheap continuum), with single points by B3LYP-D4 in C-PCM water in PySCF, 3 runs (3 to 20 atoms): 18 to 190 s each on 8 vCPUs (AMD EPYC, Intel Xeon).", "relaxation of the likeliest forms by B3LYP-D4 in C-PCM water, in PySCF, 5 runs (17 to 20 atoms): 228 to 1,056 s each on 8 vCPUs (AMD EPYC, Intel Xeon).", "a search by a learned potential (OrbMol-v2, with a cheap continuum), with single points and forces by B3LYP-D4 in C-PCM water in PySCF, 3 runs (17 to 20 atoms): 174 to 266 s each on 8 vCPUs (AMD EPYC, Intel Xeon).", "relaxation of the likeliest forms by B3LYP-D4 in C-PCM water, in PySCF (3 atoms): 17 s on 4 vCPUs (AMD EPYC).", "vibrations by B3LYP-D4 in C-PCM water, in PySCF, 2 runs (2 to 3 atoms): 5 to 7 s each on 4 vCPUs (AMD EPYC).", "def2-TZVPD single points in PySCF, in four functionals in SMD water, and in ωB97M-V also in C-PCM and a vacuum, 11 runs (2 to 20 atoms): 5 to 858 s each on 4 vCPUs (AMD EPYC).", "vibrations by B3LYP-D4 in C-PCM water, in PySCF, 6 runs (17 to 20 atoms): 204 to 401 s each on 16 vCPUs (AMD EPYC).", "a search for forms with more bound waters by a learned potential (OrbMol-v2, with a cheap continuum), with single points by B3LYP-D4 in C-PCM water in PySCF (20 atoms): 55 s on 8 vCPUs (AMD EPYC).", "a search of outer waters by a learned potential (OrbMol-v2, with a cheap continuum), 9 runs (53 to 56 atoms): 679 to 1,646 s each on 32 vCPUs (AMD EPYC, Intel Xeon).", "relaxation with outer waters by B3LYP-D4 in C-PCM water, in PySCF, 18 runs (53 to 56 atoms): 634 to 2,353 s each on 16 vCPUs (AMD EPYC, Intel Xeon).", "a search of outer waters by a learned potential (OrbMol-v2, with a cheap continuum), with a closed-shell stand-in for the centre, 9 runs (53 to 56 atoms): 1,383 to 2,131 s each on 32 vCPUs (AMD EPYC).", "def2-TZVPD single points in PySCF, in three functionals in SMD water, 9 runs (53 to 56 atoms): 1,061 to 1,744 s each on 16 vCPUs (AMD EPYC, Intel Xeon).", "vibrations with outer waters by B3LYP-D4 in C-PCM water, in PySCF, 13 runs (53 atoms): 1,237 to 2,205 s each on 32 vCPUs (AMD EPYC).", "relaxation by B3LYP-D4 in C-PCM water, in PySCF (2 atoms): 17 s on 4 vCPUs (AMD EPYC)."]}